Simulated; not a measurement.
{"material": "amorphous SiO₂/largely crystalline HfO₂ with an oxide layer of 75% Al and 25% Ce", "family": "dipole layers between amorphous silica and largely crystalline hafnia", "design": {"dopant": "Al", "codopant": "Ce", "share": 25}, "added_cations_1e14_per_cm2": {"Al": 5.44, "Ce": 1.81}, "method": "Learned potentials made this structure. NEP89 quenched the two films, and PET-MAD relaxed them, and then, with every mass set to 25 u, melted the middle of the stack at 5000 K, held it at 3200 K for 4.5 ps, cooled it to 1400 K in 9 ps and then to 100 K, and relaxed it. r²SCAN at 500 eV (PAW, Γ point, dipole correction) then relaxed it for up to 12 steps, towards 0.12 eV/Å. Atoms tagged 0 stayed where the potentials put them, and those tagged 2 moved as one body. The undoped stacks' and crystalline oxides' values were calculated beforehand in the DFT code, with the same PAW files. A threshold shift is the vacuum step of a blank, which is the same stack with a layer of HfO₂, less this stack's.", "check_against_measurements": "This method missed its check: for six elements, differences between mean shifts were 0.32 V off, where 0.25 was allowed and predicting no change gives 0.44. That supports a large change's direction, and not its size. The other quantities are unchecked. Measured with Al alone, in other stacks: +40 mV for each 10¹⁴/cm² (Suarez-Segovia et al., IEEE Electron Device Letters), and +0.12 V for 0.56 nm of its oxide (Zheng et al., IEEE Transactions on Electron Devices, 2022). No measured shift was compared for Ce.", "limits": "There is no silicon channel, gate metal or fixed charge, and the layer was put at the interface by hand. The potentials have no explicit long-range electrostatics. PET-MAD's energies favour large dipoles more than r²SCAN's do, so it probably exaggerates differences between layers. The slab's free faces can set its gap. The melt's height is fixed by an assumed volume for each oxide, which the added thickness mostly repeats.", "note": "This is one small glass. Its step scatters from glass to glass by 0.6 to 1.2 V, depending on the layer, so only the mean of many is a prediction. A state's shares are as the DFT code divides it among the atoms, and another division would give other shares.", "zero_of_the_shifts": "The blank only adds HfO₂ to HfO₂, which should shift nothing, yet its vacuum step lies 0.26 ± 0.05 V from that of the stack with no layer, for an unknown cause. So the zero of these shifts is unsure by about that much, and those from the blank were mostly more negative than the measured ones. This layer's mean shift is negative from the blank and positive from the stack with no layer, so the calculation doesn't show which way it moves a threshold.", "threshold_shift_of_all_cells_V": {"mean": -0.021, "standard_error": 0.073, "cells": 122, "mean_from_the_stack_with_no_layer": 0.248}, "r2SCAN": {"vacuum_step_hafnia_less_silica_eV": -1.625, "slab_gap_eV": 0.381, "highest_filled_state_shares": {"Si": 0.01, "O": 0.94, "Hf": 0.03, "Al": 0.02, "Ce": 0.0}, "lowest_empty_state_shares": {"Si": 0.0, "O": 0.04, "Hf": 0.0, "Al": 0.0, "Ce": 0.96}, "threshold_shift_V": 0.358, "largest_force_left_eV_per_angstrom": 0.547, "dopants": {"Al": {"effective_coordination_number": 3.89, "oxygen_bond_angstrom": 1.772, "share_of_its_oxygens_on_Si": 0.65, "share_of_its_oxygens_on_Hf": 0.48}, "Ce": {"effective_coordination_number": 5.62, "oxygen_bond_angstrom": 2.31, "share_of_its_oxygens_on_Si": 0.79, "share_of_its_oxygens_on_Hf": 0.21}}, "Si_O_Si_bridges": 37, "oxygens_on_one_Si": 23, "O_O_bonds": 0}, "structure_from_the_learned_potentials": {"cell_angstrom": [10.5, 10.5, 29.0], "elements": "Si O Si O O O O O O Si O O Si O O O Si O O O Si O O O Si O O O O O Si O Si Si Si Si Si Si O O O O O Si Si O O O Si O O Si O Si Si O O Si O Si O O O O Si O O O O O Si O O O O Hf O O O O Hf O O Hf O Hf Hf O O O O O Hf O Hf O Hf O Hf Hf Hf O Hf O Hf O Hf O Hf O O Hf O O Hf O Hf O O O O O O Hf Hf Hf Hf O O O O Hf O O O O O O O O O Hf O O O Al Al O O Al O O O Al O Al O O Ce Al O O O Ce O", "tags": "110101100111101110000000111110101111000111001001001010011001101110010001122221121222121211112112111212122211222112112211121112211222222211112212111111111111111111111", "positions_angstrom": [[5.615, 5.775, 16.726], [9.447, 1.011, 15.467], [9.562, 9.841, 6.636], [7.514, 9.325, 15.376], [8.583, 8.67, 6.028], [1.219, 3.927, 12.5], [2.347, 1.538, 11.928], [3.155, 3.699, 8.191], [9.185, 4.072, 5.932], [2.726, 6.763, 10.789], [3.5, 0.198, 9.949], [3.626, 9.828, 12.46], [7.802, 8.225, 9.856], [2.905, 9.26, 7.924], [3.468, 8.052, 10.153], [5.764, 3.445, 10.032], [2.737, 9.349, 9.525], [1.441, 1.63, 7.627], [7.373, 2.01, 6.111], [2.531, 6.176, 7.641], [7.741, 3.559, 6.562], [5.068, 5.57, 7.921], [2.299, 7.861, 5.701], [6.284, 1.317, 8.382], [3.574, 0.585, 11.515], [1.486, 3.04, 9.983], [9.421, 8.437, 10.05], [6.043, 3.455, 12.786], [6.822, 10.364, 13.05], [8.574, 0.166, 7.653], [6.806, 9.024, 13.96], [7.752, 3.458, 8.218], [7.357, 6.537, 12.274], [6.92, 2.522, 9.31], [5.18, 3.059, 11.502], [9.332, 2.43, 14.763], [7.122, 0.737, 7.126], [2.515, 6.272, 6.024], [0.587, 4.054, 7.647], [3.682, 3.628, 11.679], [5.07, 1.367, 11.541], [3.367, 5.512, 10.021], [2.121, 0.061, 5.723], [1.067, 1.28, 6.058], [0.452, 7.722, 14.035], [4.037, 5.784, 5.547], [10.129, 0.573, 5.724], [1.26, 9.421, 10.22], [3.575, 5.255, 8.476], [0.416, 9.106, 7.148], [8.948, 2.439, 13.194], [7.108, 8.424, 6.727], [6.753, 4.861, 17.688], [5.492, 5.781, 6.361], [1.964, 9.177, 6.598], [6.992, 9.468, 10.439], [7.592, 6.837, 10.699], [1.657, 3.068, 8.363], [7.347, 8.009, 8.287], [2.113, 3.089, 11.497], [1.119, 6.868, 10.524], [6.373, 9.893, 6.568], [8.16, 5.281, 12.924], [2.995, 6.568, 12.353], [0.303, 8.248, 10.852], [0.985, 2.749, 5.349], [1.237, 5.369, 5.476], [7.591, 1.771, 10.579], [6.233, 7.219, 6.095], [6.572, 4.59, 6.034], [0.334, 4.105, 6.046], [8.016, 3.482, 15.194], [9.534, 6.684, 17.698], [2.317, 8.259, 21.831], [0.554, 3.326, 23.646], [4.066, 7.145, 22.117], [5.811, 5.739, 21.632], [9.374, 4.171, 17.841], [0.71, 1.664, 19.953], [7.57, 0.519, 23.582], [5.826, 0.418, 19.548], [4.062, 3.33, 23.644], [0.56, 0.516, 23.588], [4.059, 1.894, 22.119], [2.2, 4.049, 17.754], [0.566, 7.142, 22.124], [0.36, 8.186, 18.284], [7.558, 3.328, 23.642], [0.597, 4.369, 19.728], [2.121, 1.37, 17.838], [4.086, 1.955, 16.314], [9.278, 1.739, 18.158], [9.308, 4.478, 23.219], [7.635, 4.314, 19.921], [3.998, 2.81, 18.021], [2.304, 0.482, 21.634], [9.312, 5.595, 19.484], [4.51, 4.529, 16.804], [7.668, 3.023, 18.43], [2.308, 4.477, 23.219], [2.235, 0.16, 19.527], [5.81, 3.01, 21.824], [3.872, 8.166, 17.797], [4.058, 5.769, 23.585], [0.556, 1.892, 22.117], [4.072, 8.577, 23.646], [9.121, 0.161, 19.427], [4.256, 9.67, 19.178], [5.811, 4.479, 23.213], [7.565, 8.578, 23.644], [5.816, 8.262, 21.822], [5.985, 5.729, 19.567], [0.51, 6.915, 19.926], [9.309, 5.738, 21.638], [2.455, 5.461, 19.55], [2.237, 0.272, 14.87], [9.319, 9.73, 23.215], [9.319, 8.26, 21.83], [4.235, 4.436, 19.459], [0.37, 9.597, 19.797], [9.55, 9.574, 17.604], [0.57, 8.575, 23.651], [5.27, 8.411, 14.135], [3.369, 9.279, 14.333], [0.518, 2.9, 18.349], [7.561, 1.894, 22.113], [5.818, 9.727, 23.214], [5.924, 1.995, 18.204], [3.887, 1.621, 19.889], [5.813, 0.485, 21.632], [7.557, 5.771, 23.591], [7.566, 7.145, 22.118], [4.062, 0.519, 23.587], [2.307, 3.006, 21.834], [9.314, 0.485, 21.627], [2.302, 5.734, 21.636], [4.153, 6.722, 16.067], [5.61, 6.956, 17.939], [3.974, 6.928, 19.961], [2.303, 6.603, 17.799], [0.56, 5.767, 23.596], [2.317, 9.728, 23.219], [7.606, 1.665, 20.047], [9.308, 3.012, 21.825], [10.134, 8.518, 15.171], [9.12, 9.815, 15.842], [0.998, 4.561, 14.085], [0.036, 3.506, 15.165], [0.173, 8.254, 12.496], [6.844, 0.388, 11.405], [7.673, 7.828, 13.206], [2.072, 9.167, 18.044], [7.363, 9.751, 19.28], [2.983, 0.657, 16.349], [7.65, 6.844, 20.002], [2.9, 5.346, 16.542], [3.973, 9.59, 16.384], [6.554, 5.949, 15.407], [8.747, 5.566, 15.837], [7.686, 3.642, 13.289], [5.766, 6.188, 12.348], [0.059, 6.116, 14.284], [2.04, 7.849, 14.413], [4.386, 6.054, 13.806], [2.499, 4.95, 14.899]]}, "structure_after_r2SCAN": {"cell_angstrom": [10.5, 10.5, 29.0], "elements": "Si O Si O O O O O O Si O O Si O O O Si O O O Si O O O Si O O O O O Si O Si Si Si Si Si Si O O O O O Si Si O O O Si O O Si O Si Si O O Si O Si O O O O Si O O O O O Si O O O O Hf O O O O Hf O O Hf O Hf Hf O O O O O Hf O Hf O Hf O Hf Hf Hf O Hf O Hf O Hf O Hf O O Hf O O Hf O Hf O O O O O O Hf Hf Hf Hf O O O O Hf O O O O O O O O O Hf O O O Al Al O O Al O O O Al O Al O O Ce Al O O O Ce O", "tags": "110101100111101110000000111110101111000111001001001010011001101110010001122221121222121211112112111212122211222112112211121112211222222211112212111111111111111111111", "positions_angstrom": [[5.382, 6.356, 16.131], [9.237, 1.03, 15.042], [9.562, 9.841, 6.636], [7.389, 9.153, 15.322], [8.583, 8.67, 6.028], [1.151, 3.968, 12.423], [2.368, 1.588, 11.937], [3.155, 3.699, 8.191], [9.185, 4.072, 5.932], [2.765, 6.878, 10.724], [3.515, 0.314, 9.906], [3.456, 9.722, 12.297], [7.846, 8.274, 9.804], [2.905, 9.26, 7.924], [3.538, 8.133, 10.085], [5.699, 3.405, 10.023], [2.782, 9.438, 9.5], [1.441, 1.63, 7.627], [7.373, 2.01, 6.111], [2.531, 6.176, 7.641], [7.741, 3.559, 6.562], [5.068, 5.57, 7.921], [2.299, 7.861, 5.701], [6.284, 1.317, 8.382], [3.538, 0.572, 11.508], [1.491, 3.05, 9.976], [9.46, 8.52, 9.877], [5.978, 3.548, 12.782], [7.125, 10.518, 13.027], [8.574, 0.166, 7.653], [6.783, 9.132, 13.796], [7.752, 3.458, 8.218], [7.242, 6.617, 12.166], [6.904, 2.535, 9.288], [5.158, 3.011, 11.495], [9.265, 2.575, 14.726], [7.122, 0.737, 7.126], [2.515, 6.272, 6.024], [0.587, 4.054, 7.647], [3.675, 3.682, 11.746], [5.06, 1.348, 11.625], [3.382, 5.561, 10.029], [2.121, 0.061, 5.723], [1.067, 1.28, 6.058], [0.309, 7.772, 13.83], [4.037, 5.784, 5.547], [10.129, 0.573, 5.724], [1.296, 9.52, 10.171], [3.575, 5.255, 8.476], [0.416, 9.106, 7.148], [9.034, 2.847, 13.141], [7.108, 8.424, 6.727], [6.665, 5.519, 17.02], [5.492, 5.781, 6.361], [1.964, 9.177, 6.598], [7.021, 9.49, 10.433], [7.686, 6.882, 10.648], [1.657, 3.068, 8.363], [7.347, 8.009, 8.287], [2.076, 3.104, 11.484], [1.165, 6.962, 10.416], [6.373, 9.893, 6.568], [8.006, 5.422, 12.952], [3.002, 6.75, 12.314], [0.319, 8.33, 10.702], [0.985, 2.749, 5.349], [1.237, 5.369, 5.476], [7.594, 1.83, 10.57], [6.233, 7.219, 6.095], [6.572, 4.59, 6.034], [0.334, 4.105, 6.046], [7.931, 3.551, 15.247], [9.339, 7.33, 17.262], [2.213, 8.876, 21.247], [0.45, 3.943, 23.062], [3.962, 7.762, 21.534], [5.707, 6.356, 21.048], [9.291, 4.837, 17.233], [0.568, 2.258, 19.299], [7.466, 1.136, 22.999], [5.774, 1.083, 18.971], [3.958, 3.947, 23.06], [0.456, 1.134, 23.005], [3.955, 2.512, 21.535], [2.102, 4.639, 17.211], [0.462, 7.76, 21.54], [0.353, 8.74, 17.872], [7.453, 3.945, 23.058], [0.481, 4.921, 19.114], [2.107, 1.917, 17.226], [3.947, 2.45, 15.612], [9.18, 2.295, 17.48], [9.204, 5.095, 22.635], [7.516, 4.859, 19.2], [3.859, 3.328, 17.346], [2.2, 1.099, 21.05], [9.207, 6.108, 18.949], [4.357, 5.06, 16.191], [7.58, 3.592, 17.587], [2.203, 5.094, 22.635], [2.129, 0.808, 18.971], [5.705, 3.627, 21.24], [3.817, 8.756, 17.576], [3.954, 6.386, 23.001], [0.451, 2.509, 21.533], [3.968, 9.195, 23.062], [9.052, 0.785, 18.878], [4.164, 10.287, 18.808], [5.706, 5.096, 22.629], [7.461, 9.195, 23.06], [5.712, 8.879, 21.238], [5.937, 6.231, 18.981], [0.432, 7.454, 19.415], [9.204, 6.355, 21.054], [2.336, 5.965, 19.014], [2.193, 0.204, 14.519], [9.214, 10.348, 22.631], [9.215, 8.877, 21.247], [4.146, 5.027, 18.836], [0.317, 10.181, 19.315], [9.474, 10.03, 17.215], [0.466, 9.192, 23.067], [5.277, 8.676, 13.767], [3.362, 9.119, 14.202], [0.399, 3.489, 17.616], [7.457, 2.511, 21.529], [5.714, 10.344, 22.63], [5.801, 2.598, 17.545], [3.796, 2.266, 19.293], [5.709, 1.102, 21.048], [7.452, 6.388, 23.007], [7.461, 7.762, 21.534], [3.958, 1.136, 23.004], [2.203, 3.623, 21.25], [9.21, 1.102, 21.044], [2.198, 6.351, 21.052], [3.962, 7.214, 15.436], [5.461, 7.488, 17.351], [3.834, 7.546, 19.402], [2.178, 7.187, 17.328], [0.456, 6.384, 23.012], [2.213, 10.345, 22.636], [7.523, 2.307, 19.403], [9.204, 3.63, 21.242], [9.777, 8.467, 14.886], [8.94, 9.934, 15.549], [0.787, 4.571, 13.987], [0.127, 3.407, 15.232], [0.074, 8.314, 12.325], [6.93, 0.424, 11.368], [7.66, 7.88, 13.11], [2.018, 9.771, 17.548], [7.278, 10.376, 18.745], [2.999, 1.012, 15.763], [7.522, 7.407, 19.436], [2.712, 5.984, 16.033], [4.097, 10.023, 16.031], [6.267, 6.287, 14.76], [8.416, 6.543, 15.424], [7.605, 3.795, 13.397], [5.665, 6.248, 12.073], [-0.147, 6.158, 14.093], [1.757, 7.921, 14.445], [4.287, 5.48, 13.379], [2.328, 5.146, 14.548]]}, "run_times": ["melt and quench of 2 cells with the learned potential PET-MAD, 64 runs (165 atoms): 2,062 to 5,563 s each on 4 vCPUs (AMD EPYC, Intel Xeon).", "r²SCAN relaxation, 128 runs (165 atoms): 349 to 7,947 s each on 16 vCPUs (AMD EPYC, Intel Xeon).", "HSE06 single point, 4 runs (165 atoms): 695 to 924 s each on 16 vCPUs (AMD EPYC)."]}